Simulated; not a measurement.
{"formula": "Tl2ZnBr3Cl", "space_group": "P2_1/m", "property": "Bader charges", "method": {"name": "r²SCAN+rVV10, with Bader's analysis of the density", "program": "our DFT code", "known_error": "In our tests on over 100 crystals, our DFT code's and VASP's mean charges of an element differed by 0.01 e in the median, and by about 0.3 e at most, in perchlorates, where our DFT code's match a calculation with all the electrons."}, "notes": ["A Bader charge is not an oxidation state: in a salt it's usually smaller, and in an alloy it also counts how the atoms share the space.", "Our own script averages the atoms' charges, and gives any maximum of the density on a bond between two like atoms of a non-metal or metalloid to those atoms.", "The values leave out spin–orbit coupling.", "The remaining notes are on the crystal's structure and ground state.", "Without spin–orbit coupling, the gap in r²SCAN+rVV10 of a halide of Tl or Pb is typically about 10% too narrow.", "With spin–orbit coupling a gap in r²SCAN+rVV10 is usually too narrow, so it needn't be nearer the real one than the gap without."], "structure": {"cell": {"a": 6.816, "b": 7.292, "c": 9.29, "beta": 110.4}, "sites": [["Tl", "2e", 0.1965, 0.25, 0.034], ["Tl", "2e", 0.3024, 0.25, 0.5951], ["Zn", "2e", 0.7997, 0.25, 0.2126], ["Br", "2e", 0.5742, 0.25, 0.3595], ["Br", "4f", -0.0337, 0.4924, 0.7151], ["Cl", "2e", 0.6251, 0.25, 0.9559]], "relaxed_in": "r²SCAN+rVV10", "starting_structure": "a calculated one, made by putting other elements into a structure from the Materials Project or the Crystallography Open Database and relaxing it with the learned potential PET-OMat"}, "values": {"mean_charges_e": {"Tl": 0.73, "Zn": 1.03, "Br": -0.6, "Cl": -0.69}, "mean_basin_volumes_Å3": {"Tl": 31.8, "Zn": 12.8, "Br": 35.4, "Cl": 33.8}}, "ground_state": {"method": "r²SCAN+rVV10", "program": "our DFT code", "energy_above_hull_meV_per_atom": 9, "magnetic_order": "none"}, "run_times": {"this_property": ["Our DFT code, r²SCAN+rVV10 single point with Bader charges (14 atoms, 96 k-points): 23 s on 16 vCPUs (Intel Xeon)."]}}